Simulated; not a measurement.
{"formula": "Y2Fe12Co5", "space_group": "R-3m", "property": "magnetocrystalline anisotropy and orbital moments", "method": {"name": "r²SCAN with spin–orbit coupling, in the projected form, by second variation, summed by tetrahedra, without the spins' canting", "program": "dft", "known_error": "On 20 ferromagnetic metals in our tests, given their measured structures and orders, it had the measured easy direction for 16 and the anisotropy constant within a factor of two for 10, but another order can reverse its sign. r²SCAN has no unique form for spins that can tilt. On 60 random magnets with small cells, in the DFT code but with smearing, older PAW data and coarser k-meshes, the spin–orbit part in its multicollinear form, which we trust less, differed from the projected form's by a median of 21%, and had the other sign for 6."}, "notes": ["The anisotropy is for 0 K, and includes the dipolar energy. We haven't tested the orbital moments against measurements.", "An element's sites are numbered as they come in the structure.", "The remaining notes are on the crystal's structure and ground state.", "r²SCAN puts the magnetic metals Cr, Fe and Co too low in energy beside many of their compounds, so one that has been made can seem unstable, most of all where that element is among its competing phases.", "r²SCAN can give a metal moments that are too large, or that the real one lacks, and can choose the wrong order."], "caution": "Some of these results are doubtful; see the notes after them.", "structure": {"cell": {"a": 8.487, "c": 12.338}, "sites": [["Y", "6c", 0, 0, 0.346], ["Fe", "18f", 0.295, 0, 0], ["Fe", "18h", 0.1621, 0.8379, 0.1746], ["Co", "6c", 0, 0, 0.0926], ["Co", "9d", 0.5, 0, 0.5]], "relaxed_in": "r²SCAN", "starting_structure": "a calculated one from the Alexandria database"}, "values": {"anisotropy_constant_MJ_per_m3": -0.014, "anisotropy_energy_meV_per_magnetic_atom": -0.0014, "easy_plane_at_right_angles_to": "c", "direction_is_clear_of_the_k_point_error": false, "spin_magnetisation_T": 1.8, "orbital_moments_μB": {"spins along c": {"Y": -0.01, "Fe1": 0.051, "Fe2": 0.051, "Co1": 0.11, "Co2": 0.074}, "spins along a": {"Y": -0.01, "Fe1": 0.056, "Fe2": 0.049, "Co1": 0.096, "Co2": 0.074}}}, "ground_state": {"method": "r²SCAN", "program": "dft", "energy_above_hull_meV_per_atom": 86, "magnetic_order": "ferromagnetic"}, "notes_on_the_results": {"notes": ["Spin–orbit coupling is added to the collinear state by second variation. In r²SCAN the spin moments within atomic spheres are Y −0.36, Fe1 2.86, Fe2 2.83, Co1 2.01, Co2 1.82 μB. The magnetic atoms are taken to be those of Fe1, Fe2, Co1 and Co2.", "The spins come out lying in the plane at right angles to c. Along c they cost 0.0014 meV per magnetic atom more, so K = −0.0144 MJ/m³, to within about 0.0132 from the k-points and how they are summed. K is too near its error, so which direction is easier isn't settled.", "In meV per magnetic atom, the energy along a less that along c is made of −0.0156 from spin–orbit coupling in second variation with smearing, −0.0010 from removing the smearing and +0.0153 from the dipolar fields between the atoms (without a sample's shape). Half the change in each element's spin–orbit energy is Y −0.0039, Fe −0.0276, Co +0.0148. That splits what two elements cause together equally between them, and would add up to the first part if second order were exact.", "Orbital moments are means over a site's atoms, projected on orthogonalised (Löwdin) atomic orbitals, in second variation, and positive where parallel to the atom's spin.", "The anisotropy field 2|K|/M would be 0.0201 T, but no field, magnetic hardness or energy product is given as a value, since K's sign isn't settled.", "The dipolar part is summed over the spin density of the run without spin–orbit coupling. It leaves out each atom's field on itself, taking an atom to be all the points that lie nearest to it. With touching spheres as the atoms, it would be +0.0159 meV per magnetic atom, in place of +0.0153.", "In its projected form, r²SCAN sees the spin density only along the direction that is being tested, so a tilt of the spins away from that direction has no exchange field. Symmetry lets the spins cant when they lie along some of these directions. The projected form leaves out the energy of that canting, which can exceed the whole anisotropy, and reverse its sign.", "The finest k-mesh has 1,400 points. The directions' energies are summed on it by tetrahedra, which have no smearing but converge more slowly with the k-mesh. The density, the spin and orbital moments and the elements' shares have a Gaussian smearing of 0.1 eV. The PAW data and the cutoff, of 561 eV, are the defaults of the DFT code."]}, "run_times": {"this_property": ["r²SCAN single point (19 atoms, 175 k-points, spin-polarised): 3.3 min on 8 vCPUs (Intel Xeon).", "NumPy and SciPy, dipolar sum over the spin density: 28 s on 8 vCPUs (Intel Xeon).", "r²SCAN single point with force-theorem magnetic anisotropy, continued from the converged state (19 atoms, 175 k-points, 1,400-point k-mesh for the non-self-consistent bands, spin-polarised): 21 min on 8 vCPUs (Intel Xeon).", "Together these used 3.4 vCPU-hours."]}}